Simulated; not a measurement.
{"title": "HF adding across the Si–N back bond of (*NH)(*O)SiF₂, on amorphous Si₂N₂O with 1.7 NH₂, 3.4 OH and 3.4 NH per nm² (after 1 HF), at site 1", "sort": "addition across a back bond", "process": "chemical etching, by neutral molecules or atoms in a vacuum, with no ions, light or solvent", "equation": "(*NH)(*O)SiF₂ + HF(g) → (*O)SiF₃···*NH₂", "notation": "A star marks an atom that is bound to the rest of the solid, a dot a dangling bond, and (g) one molecule or atom in the gas.", "surface": "amorphous Si₂N₂O with 1.7 NH₂, 3.4 OH and 3.4 NH per nm². On the reacting Si atom, F took the place of OH. The surface had already been through (*NH)₂(*O)SiF + HF(g) → (*NH)(*O)SiF₂ + *NH₂. Each earlier step gave the lowest such product that a search found, whatever its barrier. The values are those of this slab's site 1 alone, and a glass's other sites can differ widely, even with the same formula.", "molecules": ["HF, hydrogen fluoride"], "series": [{"series": "A molecule breaks one of a surface atom's bonds (the proton's relay: none; the surface: amorphous Si₂N₂O with 1.7 NH₂, 3.4 OH and 3.4 NH per nm²; the site: 1; the bond: to *NH (a back bond); the atom's end groups: F₂; the atom's bonds to the solid: 2; the earlier steps: 1 × HF)", "what_changes": "the etchant", "here": "HF"}, {"series": "A molecule breaks one of a surface atom's bonds (the etchant: HF; the surface: amorphous Si₂N₂O with 1.7 NH₂, 3.4 OH and 3.4 NH per nm²; the site: 1; the bond: to *NH (a back bond); the atom's end groups: F₂; the atom's bonds to the solid: 2; the earlier steps: 1 × HF)", "what_changes": "the proton's relay", "here": "none"}, {"series": "A molecule breaks one of a surface atom's bonds (the etchant: HF; the proton's relay: none; the surface: amorphous Si₂N₂O with 1.7 NH₂, 3.4 OH and 3.4 NH per nm²; the site: 1; the atom's end groups: F₂; the atom's bonds to the solid: 2; the earlier steps: 1 × HF; the kind of bond: one to the solid)", "what_changes": "the bond", "here": "to *NH (a back bond)"}, {"series": "A molecule breaks one of a surface atom's bonds (the etchant: HF; the proton's relay: none; the atom's end groups: F₂; the atom's bonds to the solid: 2; the earlier steps: 1 × HF; the kind of bond: one to the solid)", "what_changes": "the surface and its site, and where an atom has unlike bonds the one that breaks", "here": "amorphous Si₂N₂O with 1.7 NH₂, 3.4 OH and 3.4 NH per nm²; site 1; (*NH)(*O)SiF₂; bond to *NH (a back bond)"}, {"series": "A molecule breaks one of a surface atom's bonds (the etchant: HF; the proton's relay: none; the surface: amorphous Si₂N₂O with 1.7 NH₂, 3.4 OH and 3.4 NH per nm²; the site: 1; the atom's end groups at first: F; the kind of bond: one to the solid; the earlier steps' gas: HF)", "what_changes": "the number of earlier steps on that atom, and where an atom has unlike bonds the one that breaks", "here": "1, (*NH)(*O)SiF₂, bond to *NH (a back bond)"}], "method": {"slab": "The slab was cut from a glass that learned NEP potentials quenched from the melt, and that r²SCAN+rVV10 relaxed to zero stress. Its lower part is held, and the cut bonds there are capped with H. The learned PET-MAD-S 1.6 annealed both the glass and the slab's top, and r²SCAN+rVV10 then chose among several forms. For this record DFT relaxed all but the 43 held atoms of the slab's 116 (Si₃₅N₃₈H₂₄O₁₇F₂), in a periodic cell of 10.92 by 10.79 Å at 90° (1.18 nm²) that is 25 Å high. The cell's sides and the held atoms' places were set beforehand, with our DFT code, another plane-wave PAW code.", "dft": "Plane-wave PAW DFT in VASP 6.6.1, with a cutoff of 500 eV, the Γ point alone, Gaussian smearing of 0.01 eV and a dipole correction. Each gas is one molecule in a box, at the same cutoff. The PAW datasets are VASP's F_GW_new, H_GW, N_GW_new, O_GW_new and Si, whose projectors are applied in real space on slabs. Structures were converged on r²SCAN+rVV10's own forces, to 0.03 eV/Å unless a doubt says otherwise, by our optimiser, in which a learned potential only chooses the next point. Each energy is then a single point from a fresh start, with its total moment held at a whole number. Where a closed shell on a slab had orbitals that polarise easily, or a narrow gap, a start with opposed moments was tried too, and a triplet if that won, if the gap was narrow or, in r²SCAN+rVV10, if one atom had filled and empty levels close together. A molecule with a small gap was tried at other total moments. Other methods began from r²SCAN+rVV10's moments, and on a slab kept an open shell's total. The lowest state is given, and that search can miss a lower one. The values in HSE06-D3(BJ), rev-vdW-DF2 and RPBE are such single points on r²SCAN+rVV10's structures, and not those methods' own minima or saddles. RPBE has no dispersion term, so can put a state that dispersion binds, as it does a large adsorbed molecule, far too high. Short launches in RPBE start each run, seed its spins, and print the charges of r²SCAN+rVV10's orbitals, which they then hold still. Their energies and forces, of which VASP can warn, aren't used. HSE06's exact exchange is on VASP's coarser grid (PRECFOCK = Fast), which by an estimate puts about 1% of such cases off by 0.02 to 0.05 eV, or over 10% of a small value.", "search": "Paths were searched with the potential PET-MAD (PET-MAD-S 1.6, learned from r²SCAN without spin), with D3(BJ) added. From 1 choice of reacting atoms it relaxed 158 poses with the bonds half made, tried to climb from 8 of them to saddles, and drove the bonds from 16 other starts, and found 24 paths, repeats included. 4 of the lowest paths were then tried in DFT. The record gives one that runs downhill from the gas if there is one, and otherwise the lowest, preferring those without side reactions. Each saddle has a negative curvature in DFT, and was followed down on both sides. A lower path, or another reaction altogether, may exist. Any barrier between the gas and the path's start wasn't searched for in DFT. Beside those counts, a second search from 27 new starts, with another learned potential, offered DFT two further paths. The path that is given came from it. The lowest product was also sought by a second search, from new starts. Adsorbed forms were then sought again, by 114 relaxations on PET-MAD, this time also keeping those in which a proton passes to a base. Some began on the nearby NH₂ groups, which was only tried for hydrogen halides. DFT relaxed 1 of the new forms, which gave the adsorbed complex.", "zero_point_terms": "They are harmonic, from the vibrations of 9 atoms at and around the reacting bonds, with all the others held. DFT's are from central differences of 0.03 Å, which soften the turning of an X–H, so that a free H₂'s or HF's reads up to about 200i cm⁻¹. "}, "known_errors": ["Where 17 saddles from the same search were set against experiments, mostly for small molecules on silicon and metals, r²SCAN+rVV10's energy from the gas was off by 0.38 eV on average (70% of their mean size), and too low in 16. Against seven measured activation energies of eliminations from silanes, halodisilanes and germanes in the gas, r²SCAN+rVV10 with zero-point terms was off by 0.18 eV on average (8%), and missed our mark on the changes between like reactions (0.28 eV off, or about 100% of their mean size). On those molecules ωB97M-V (7%) and CCSD(T) (5%) met our marks. The highest step of one atom's removal didn't predict the measured activation energies of eight whole etches of Si and SiO₂, and missed our mark. Three of those, all by halogens or their atoms, had a stage for which no path to a stable product was found, and the other five were off by 0.8 eV on average (about 80%). These checks, and any counts of repeated searches, are from calculations in our DFT code, another code. The quickest 26 of 28 steps that were searched afresh in both codes had the same sort of outcome, though in one a search found only a part of the path. Their r²SCAN+rVV10 barriers and other energies differed by a mean 0.018 eV (under 2%), and by at most 0.05 eV but for two reaction energies (0.13 and 0.28 eV), whose searches probably found different products. The other 2 weren't compared.", "In a random 44 steps with a whole barrier, a harder search from another seed moved that by a mean 0.04 eV (3%), and lowered no highest saddle by over 0.05 eV, but in two it found only a barrier 0.3 or 0.5 eV (5 or 48%) higher. Of eight with a partial or stray path, it lowered one by 1.05 eV (75% of those barriers' mean). Of 11 with no barrier, it gave a saddle in one. ", "Energies are electronic ones, extrapolated to no smearing, with no zero-point, thermal or entropy terms and no spin–orbit coupling. They hold for this slab and coverage, and the slab's size wasn't varied for this case.", "A lower adsorbed form may still lie nearby. ", "A surface that earlier steps prepared may not be in its lowest form. "], "doubts": ["This is one patch of 1.2 nm² of one glass, whose sites differ from each other and from other patches'. Its top has tetrahedra that share an edge, which may be unusually reactive.", "Some of these results are doubtful; see the notes after them."], "reacting_bonds": {"mechanism_searched": "The reacting Si atom gains F, and its N gains H. The learned potential found no product in which those two stay apart, so they may keep a dative bond (···).", "site_and_mechanism": "directly", "bonds_to_form": ["Si82–F117", "N85–H118"], "bonds_to_break": ["F117–H118"], "bonds_free_to_break_or_stay": ["Si82–N85"]}, "outcome": "One saddle was found on the path.", "values": [{"quantity": "barrier", "definition": "The energy of the saddle less that of the adsorbed complex. The path itself starts 0.77 eV above the latter, and no barrier between those two was calculated.", "eV": {"r²SCAN+rVV10": 1.43, "HSE06-D3(BJ)": 1.49, "rev-vdW-DF2": 1.35, "RPBE": 1.52}, "agreement": "The slab's 3 methods with dispersion span 0.14 eV, or 10% of r²SCAN+rVV10's value.", "zero_point_term_to_add_eV": {"r²SCAN+rVV10": -0.04}}, {"quantity": "saddle's energy from the gas", "definition": "The energy of the saddle less that of the reactants apart. It's negative where the saddle lies below the gas's level.", "eV": {"r²SCAN+rVV10": 0.4, "HSE06-D3(BJ)": 0.52, "rev-vdW-DF2": 0.36, "RPBE": 0.85}, "agreement": "The slab's 3 methods with dispersion agree on the sign, and span 0.16 eV, or 40% of r²SCAN+rVV10's value. RPBE, without dispersion, has the same sign as r²SCAN+rVV10.", "zero_point_term_to_add_eV": {"r²SCAN+rVV10": 0.02}}, {"quantity": "reverse barrier", "definition": "The energy of the saddle less that of the path's end.", "eV": {"r²SCAN+rVV10": 0.9, "HSE06-D3(BJ)": 0.88, "rev-vdW-DF2": 0.82, "RPBE": 0.72}, "agreement": "The slab's 3 methods with dispersion span 0.08 eV, or 9% of r²SCAN+rVV10's value.", "zero_point_term_to_add_eV": {"r²SCAN+rVV10": -0.14}}, {"quantity": "adsorption energy", "definition": "The energy of the adsorbed complex less that of the reactants apart. It's negative where the gas binds, before it reacts. Only places near the reacting sites were searched.", "eV": {"r²SCAN+rVV10": -1.03, "HSE06-D3(BJ)": -0.96, "rev-vdW-DF2": -0.99, "RPBE": -0.67}, "agreement": "The slab's 3 methods with dispersion agree on the sign, and span 0.07 eV, or 7% of r²SCAN+rVV10's value. RPBE, without dispersion, has the same sign as r²SCAN+rVV10.", "zero_point_term_to_add_eV": {"r²SCAN+rVV10": 0.06}}, {"quantity": "reaction energy", "definition": "The energy of the path's end less that of the reactants apart. It's negative where the step releases energy. The product is the minimum in which this path ends, and may not be the lowest.", "eV": {"r²SCAN+rVV10": -0.49, "HSE06-D3(BJ)": -0.36, "rev-vdW-DF2": -0.46, "RPBE": 0.12}, "agreement": "The slab's 3 methods with dispersion agree on the sign, and span 0.13 eV, or 27% of r²SCAN+rVV10's value. RPBE, without dispersion, has the opposite sign to r²SCAN+rVV10.", "zero_point_term_to_add_eV": {"r²SCAN+rVV10": 0.17}}, {"quantity": "reaction energy to the lowest product found", "definition": "The same equation's energy, to the lowest product of a separate search over sites and conformers, which a learned potential proposed and DFT relaxed. No path to that product was calculated. This case's series take this value. Its route or site: directly. In it Si82 is bonded to F115, F117, F114, O69 and N85; N85 is bonded to H118, H99, Si73 and Si82; F117 is bonded to Si82; H118 is bonded to N85.", "eV": {"r²SCAN+rVV10": -0.54, "HSE06-D3(BJ)": -0.41, "rev-vdW-DF2": -0.48, "RPBE": 0.03}, "agreement": "The slab's 3 methods with dispersion agree on the sign, and span 0.13 eV, or 24% of r²SCAN+rVV10's value."}], "rate_constants": {"about": "log₁₀ of rates in s⁻¹ over one saddle at one site, by harmonic transition-state theory. Each takes its method's energies, and r²SCAN+rVV10's quantum vibrations of the atoms that the zero-point terms cover, with those under 50 cm⁻¹ raised to that. The spread is that of the methods with dispersion. It isn't the whole error, since tunnelling, other paths, anharmonic motion and the other atoms' entropy are left out. None is given where a barrier is too low for the theory, or from a molecule that the method binds by under 3kT. They haven't been checked against measurements, and aren't rates of growth or etching.", "tables": [{"of": "From the gas over the saddle. It's for a free site and an ideal gas at 1 Torr, and holds while adsorbed molecules mostly desorb again. None is given where they would mostly fill the site. ", "rates": [{"celsius": 250, "log10_per_second": {"r²SCAN+rVV10": -1.9, "HSE06-D3(BJ)": -3.1, "rev-vdW-DF2": -1.5, "RPBE": -6.2}, "spread_in_decades": 1.6}, {"celsius": 600, "log10_per_second": {"r²SCAN+rVV10": -0.4, "HSE06-D3(BJ)": -1.1, "rev-vdW-DF2": -0.1, "RPBE": -2.9}, "spread_in_decades": 1.0}]}, {"of": "From the adsorbed complex over the saddle. The molecule can desorb instead, so this doesn't rank gases by how readily they react. ", "rates": [{"celsius": 25, "log10_per_second": {"r²SCAN+rVV10": -11.4, "HSE06-D3(BJ)": -12.3, "rev-vdW-DF2": -10.1, "RPBE": -12.8}, "spread_in_decades": 2.2}, {"celsius": 250, "log10_per_second": {"r²SCAN+rVV10": -1.3, "HSE06-D3(BJ)": -1.8, "rev-vdW-DF2": -0.5, "RPBE": -2.1}, "spread_in_decades": 1.3}, {"celsius": 600, "log10_per_second": {"r²SCAN+rVV10": 4.1, "HSE06-D3(BJ)": 3.8, "rev-vdW-DF2": 4.6, "RPBE": 3.7}, "spread_in_decades": 0.8}]}, {"of": "Backwards from the path's end over the saddle.", "rates": [{"celsius": 25, "log10_per_second": {"r²SCAN+rVV10": 0.1, "HSE06-D3(BJ)": 0.4, "rev-vdW-DF2": 1.4, "RPBE": 3.1}, "spread_in_decades": 1.3}, {"celsius": 250, "log10_per_second": {"r²SCAN+rVV10": 5.8, "HSE06-D3(BJ)": 6.0, "rev-vdW-DF2": 6.5, "RPBE": 7.5}, "spread_in_decades": 0.7}, {"celsius": 600, "log10_per_second": {"r²SCAN+rVV10": 8.9, "HSE06-D3(BJ)": 9.0, "rev-vdW-DF2": 9.3, "RPBE": 9.9}, "spread_in_decades": 0.4}]}]}, "states": {"about": "All of these are r²SCAN+rVV10's, unless a key names another method. An atom's number is its place in the cell, and a bonded neighbour is any atom within about 1.3 times the sum of the covalent radii, which at a saddle can be a mere contact. Energies count from the surface before the step, with any arriving gas far away. An imaginary wavenumber is from DFT's curvature along a direction that the optimiser's model gave, so its size is roughly a lower limit. Stiff vibrations are the harmonic ones above 1300 cm⁻¹, of the atoms around the reacting bonds alone. A slab's gap and edges are those of the whole thin slab at its k-points, surface states and underside included, so they aren't the material's own. Where a molecule has no bound empty level, its LUMO is a state of its box. The dipole is the whole cell's, and is positive where its positive end is on top. Bader's charges are from VASP's smooth valence density, in basins that critic2 found, and in tests lay up to 0.23 e from those of our DFT code (about 6% of Si's, and 10% of H's). ", "in_order": [{"state": "the surface before the step", "is": "a minimum", "lengths_Å": {"Si82–N85": 1.68}, "stiff_vibrations_per_cm": [3520], "bonded_neighbours_Å": {"Si82": "F115 1.58, F114 1.60, O69 1.62, N85 1.68", "N85": "H99 1.02, Si82 1.68, Si73 1.72"}, "bader_charges_e": {"Si82": 3.23, "N85": -1.99}, "gap_eV": {"r²SCAN+rVV10": 4.4, "HSE06-D3(BJ)": 5.14}, "band_edges_from_the_vacuum_eV": {"r²SCAN+rVV10": {"highest_filled": -5.5, "lowest_empty": -1.1}, "HSE06-D3(BJ)": {"highest_filled": -6.16, "lowest_empty": -1.03}}, "dipole_e_Å": -0.05, "angles_deg": {"Si82–N85–Si73": 134}}, {"state": "the arriving gas", "is": "a molecule of HF", "lengths_Å": {"F117–H118": 0.92}, "stiff_vibrations_per_cm": [4055], "bonded_neighbours_Å": {"F117": "H118 0.92", "H118": "F117 0.92"}, "bader_charges_e": {"F117": -0.77, "H118": 0.77}, "homo_lumo_gap_eV": {"r²SCAN+rVV10": 9.72, "HSE06-D3(BJ)": 10.73}}, {"state": "the adsorbed complex", "is": "a minimum off the path, the lowest that was found with the gas whole, which may lie at another site", "energy_eV": -1.03, "lengths_Å": {"F117–H118": 1.04, "H118–N111": 1.47, "F117–H110": 1.72}, "stiff_vibrations_per_cm": [2014, 3517], "bonded_neighbours_Å": {"H110": "O109 0.98", "N111": "H113 1.02, H112 1.02, Si84 1.76", "F117": "H118 1.04", "H118": "F117 1.04"}, "bader_charges_e": {"H110": 0.71, "N111": -1.61, "F117": -0.8, "H118": 0.69, "sum over the atoms from the gas": -0.1}, "gap_eV": {"r²SCAN+rVV10": 4.47, "HSE06-D3(BJ)": 5.27}, "dipole_e_Å": -0.16}, {"state": "the path's start", "is": "a minimum", "energy_eV": -0.26, "lengths_Å": {"Si82–F117": 3.44, "N85–H118": 1.77, "F117–H118": 0.96, "Si82–N85": 1.72}, "other_bonds_since_the_reactants": "N81–Si82 formed"}, {"state": "the saddle", "is": "a saddle", "energy_eV": 0.4, "lengths_Å": {"Si82–F117": 2.18, "N85–H118": 1.3, "F117–H118": 1.13, "Si82–N85": 1.81}, "angles_deg": {"H118–F117–Si82": 68, "N85–Si82–F117": 70, "F117–H118–N85": 142, "Si82–N85–H118": 80}, "imaginary_wavenumber_per_cm": 537, "stiff_vibrations_per_cm": [1413, 1703, 3456], "bonded_neighbours_Å": {"Si82": "F115 1.62, F114 1.64, F117 2.18, O69 1.69, N85 1.81, N81 2.07", "N85": "H99 1.02, H118 1.30, Si73 1.72, Si82 1.81", "F117": "H118 1.13, Si82 2.18", "H118": "F117 1.13, N85 1.30"}, "bader_charges_e": {"Si82": 3.23, "N85": -1.9, "F117": -0.78, "H118": 0.63, "sum over the atoms from the gas": -0.15}, "gap_eV": {"r²SCAN+rVV10": 4.47, "HSE06-D3(BJ)": 5.28}, "dipole_e_Å": -0.57, "other_bonds_since_the_reactants": "N81–Si82 formed"}, {"state": "the path's end", "is": "a minimum", "energy_eV": -0.49, "lengths_Å": {"Si82–F117": 1.67, "N85–H118": 1.02, "F117–H118": 2.04, "Si82–N85": 1.94}, "stiff_vibrations_per_cm": [1608, 3318, 3436], "bonded_neighbours_Å": {"Si82": "F115 1.64, F114 1.65, F117 1.67, O69 1.78, N85 1.94, N81 2.11", "N85": "H118 1.02, H99 1.03, Si73 1.76, Si82 1.94", "F117": "Si82 1.67", "H118": "N85 1.02"}, "bader_charges_e": {"Si82": 3.26, "N85": -1.76, "F117": -0.86, "H118": 0.51, "sum over the atoms from the gas": -0.35}, "gap_eV": {"r²SCAN+rVV10": 4.45, "HSE06-D3(BJ)": 5.26}, "dipole_e_Å": -0.53, "other_bonds_since_the_reactants": "N81–Si82 formed"}]}, "structures": {"about": "Positions in Å of the reacting groups and the atoms that hold them, with the vacuum along +z. The minima and saddles are r²SCAN+rVV10's. The slab is periodic in its plane, so two bonded atoms may be printed a cell apart.", "the path's start": "O69 3.13 4.77 14.08; Si73 1.31 7.67 14.78; N81 0.60 4.62 15.18; Si82 2.73 5.09 15.64; N85 2.15 6.68 15.92; H99 2.81 7.23 16.47; F114 4.26 5.36 16.20; F115 2.45 3.90 16.67; F117 0.12 6.15 17.62; H118 0.85 6.51 17.11", "the saddle": "O69 3.11 4.73 14.18; Si73 1.33 7.66 14.75; N81 0.53 4.67 15.24; Si82 2.52 4.89 15.76; N85 2.23 6.68 15.84; H99 3.07 7.15 16.16; F114 3.96 5.07 16.53; F115 2.32 3.37 16.29; F117 1.49 5.41 17.61; H118 1.67 6.32 16.96", "the path's end": "O69 3.08 4.74 14.28; Si73 1.37 7.65 14.70; N81 0.48 4.66 15.26; Si82 2.47 4.78 15.95; N85 2.35 6.71 15.83; H99 3.31 7.07 15.84; F114 3.99 4.91 16.57; F115 2.31 3.16 16.11; F117 1.71 5.01 17.43; H118 1.98 6.92 16.76"}, "notes_on_the_results": {"doubts": ["The path's start lies 0.77 eV above the adsorbed complex. No path up to it was converged, so a higher saddle may lie there."]}, "run_times": ["r²SCAN+rVV10 relaxation in VASP, with the learned potential PET-MAD choosing the steps (114 atoms): 455 s on 16 vCPUs (AMD EPYC).", "r²SCAN+rVV10 single point in VASP, after a rough start in RPBE, 17 runs (114 to 118 atoms): 161 to 276 s each on 32 vCPUs (AMD EPYC, Intel Xeon).", "search for the lowest product with the learned potential PET-MAD and D3(BJ), 3 runs (116 to 118 atoms): 310 to 592 s each on 16 vCPUs (AMD EPYC, Intel Xeon).", "r²SCAN+rVV10 relaxation in VASP, with the learned potential PET-MAD choosing the steps, 14 runs (114 to 118 atoms): 181 to 655 s each on 32 vCPUs (AMD EPYC, Intel Xeon).", "r²SCAN+rVV10 relaxation of a molecule in VASP, with the learned potential PET-MAD choosing the steps (2 atoms): 112 s on 8 vCPUs (AMD EPYC).", "r²SCAN+rVV10 single point of a molecule in VASP, after a rough start in RPBE (2 atoms): 94 s on 8 vCPUs (AMD EPYC).", "relaxations with the learned potential PET-MAD and D3(BJ) (116 atoms): 571 s on 8 vCPUs (AMD EPYC).", "search for the step's paths with the learned potential PET-MAD and D3(BJ) (118 atoms): 1,940 s on 16 vCPUs (AMD EPYC).", "starts for a second search with the learned potential PET-MAD and D3(BJ) (118 atoms): 325 s on 8 vCPUs (AMD EPYC).", "searches for saddles and their ends with a learned potential, and not DFT (118 atoms): 37 s on one shared H100.", "single points on a second search's paths with the learned potential PET-MAD and D3(BJ) (118 atoms): 108 s on 4 vCPUs (AMD EPYC).", "r²SCAN+rVV10 search for saddles and their ends in VASP, with the learned potential PET-MAD choosing the steps (118 atoms): 3,208 s on 32 vCPUs (Intel Xeon).", "first guesses at the step's saddles with the learned potential PET-MAD and D3(BJ) (118 atoms): 306 s on 16 vCPUs (Intel Xeon).", "relaxations with a learned potential, and not DFT (118 atoms): 17 s on one shared H100.", "checks of the proposed structures with the learned potential PET-MAD and D3(BJ) (118 atoms): 28 s on 8 vCPUs (AMD EPYC).", "rev-vdW-DF2 single point in VASP, after a rough start in RPBE, 6 runs (116 to 118 atoms): 150 to 234 s each on 16 vCPUs (AMD EPYC, Intel Xeon).", "RPBE single point in VASP, after a rough start in RPBE, 6 runs (116 to 118 atoms): 106 to 176 s each on 16 vCPUs (AMD EPYC, Intel Xeon).", "HSE06-D3(BJ) single point in VASP, after a rough start in RPBE, 6 runs (116 to 118 atoms): 303 to 449 s each on 32 vCPUs (AMD EPYC).", "rev-vdW-DF2 single point of a molecule in VASP, after a rough start in RPBE (2 atoms): 34 s on 8 vCPUs (AMD EPYC).", "RPBE single point of a molecule in VASP, after a rough start in RPBE (2 atoms): 20 s on 8 vCPUs (AMD EPYC).", "HSE06-D3(BJ) single point of a molecule in VASP, after a rough start in RPBE (2 atoms): 30 s on 8 vCPUs (AMD EPYC).", "r²SCAN+rVV10 force constants by finite differences in VASP, 5 runs (116 to 118 atoms): 1,756 to 3,700 s each on 32 vCPUs (AMD EPYC, Intel Xeon).", "r²SCAN+rVV10 force constants by finite differences in VASP (2 atoms): 263 s on 8 vCPUs (AMD EPYC).", "search for adsorbed complexes with the learned potential PET-MAD and D3(BJ) (118 atoms): 692 s on 16 vCPUs (AMD EPYC)."]}